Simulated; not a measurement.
{"formula": "Ho", "space_group": "P6_3/mmc", "property": "the elastic constants, and the bulk, shear and Young's moduli", "method": {"name": "small strains, starting from the crystal as relaxed in vdW-DF2", "program": "VASP 6.6.1", "run_in": "vdW-DF2", "as_run": ["VASP strained the relaxed crystal, in vdW-DF2."], "in_general": "The cell is strained slightly along each independent direction, its atoms are relaxed, and the elastic constants are read from the stresses, in the ground state's own method and magnetic order. The moduli are Hill's means for a dense polycrystal at 0 K. They say how a perfect crystal gives at first, and nothing of when it yields or breaks. Our DFT code, VASP or ABINIT gives the forces and stresses, and our own scripts fit the constants to them. Outside our DFT code they also relax the atoms, and they correct VASP's stress for its cutoff.", "caveats": ["Our PAW files hold the 4f electrons of Ho in the core, as those of a trivalent ion, so its 4f moments and levels are left out unless a method treats that shell by name."]}, "notes": ["VASP strained the relaxed crystal, in vdW-DF2."], "structure": {"cell": {"a": 3.642, "c": 5.67}, "sites": [["Ho", "2c", "1/3", "2/3", 0.25]], "relaxed_in": "vdW-DF2", "starting_structure": "a measured one from the Crystallography Open Database"}, "values": {"bulk_modulus_in_GPa": 43, "shear_modulus_in_GPa": 26, "Young's_modulus_in_GPa": 64}, "notes_on_the_results": {"notes": ["Elastic constants in GPa (atoms relaxed under strains of about 2%, x along a and y in the plane of a and b): C₁₁ = 75.0, C₁₂ = 24.0, C₁₃ = 26.0, C₃₃ = 84.0, C₄₄ = 25.1.", "A polycrystal, by Hill's mean: bulk modulus 42.8 GPa, shear modulus 25.6 GPa, Young's modulus 64.1 GPa, Poisson's ratio 0.25."]}, "run_times": {"this_calculation": ["The learned potential PET-OMat, finite-difference Hessian to precondition DFT's relaxation, 4 runs (2 atoms): 1 to 7 s each on 4 vCPUs (AMD EPYC), summing to 15 s.", "VASP, vdW-DF2 relaxation in a fixed cell for the elastic constants, 4 runs (2 atoms, 7,260 k-points): from 75 s (1 step) to 6.2 min (3 steps) on 16 vCPUs, summing to 15 min.", "Together these used 4.0 vCPU-hours."]}}